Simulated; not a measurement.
{"formula": "PtAs2", "space_group": "Pa-3", "property": "the elastic constants, and the bulk, shear and Young's moduli", "method": {"name": "small strains, starting from the crystal as relaxed in r²SCAN+D4", "program": "our DFT code", "run_in": "r²SCAN+D4", "as_run": ["Our DFT code strained the relaxed crystal, in r²SCAN+D4."], "in_general": "The cell is strained slightly along each independent direction, its atoms are relaxed, and the elastic constants are read from the stresses, in the ground state's own method and magnetic order. The moduli are Hill's means for a dense polycrystal at 0 K. They say how a perfect crystal gives at first, and nothing of when it yields or breaks. Our DFT code, VASP or ABINIT gives the forces and stresses, and our own scripts fit the constants to them. Outside our DFT code they also relax the atoms, and they correct VASP's stress for its cutoff."}, "notes": ["Our DFT code strained the relaxed crystal, in r²SCAN+D4."], "values": {"bulk_modulus_in_GPa": 158, "shear_modulus_in_GPa": 101, "Young's_modulus_in_GPa": 250}, "structure": {"cell": {"a": 5.989}, "sites": [["Pt", "4a", 0, 0, 0], ["As", "8c", 0.3839, 0.3839, 0.3839]], "relaxed_in": "r²SCAN+D4", "starting_structure": "a measured one from the Crystallography Open Database"}, "notes_on_the_results": {"notes": ["Elastic constants in GPa (atoms relaxed under strains of about 1%): C₁₁ = 341, C₁₂ = 65.8, C₄₄ = 82.3.", "A polycrystal, by Hill's mean: bulk modulus 158 GPa, shear modulus 101 GPa, Young's modulus 250 GPa, Poisson's ratio 0.24.", "A scan of these strained cells with the program dftd4 found no sharp step in D4."]}, "run_times": {"this_calculation": ["Our DFT code, r²SCAN+D4 relaxation in a fixed cell for the elastic constants, 3 runs (12 atoms, 12×12×12 k-mesh): from 66 s (2 steps) to 5.1 min (4 steps) on 16 vCPUs, summing to 8.5 min.", "dftd4, D4 dispersion coefficients under strain (12 atoms): 1 s on 4 vCPUs (Intel Xeon).", "Together these used 2.3 vCPU-hours."]}}